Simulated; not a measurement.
{"formula": "C16H14BrCuN2O", "space_group": "P-1", "property": "relaxed structure and formation energy", "method": {"name": "r²SCAN+rVV10", "program": "dft", "known_error": "On molecular and organic crystals with hydrogen in our tests, none with a Hubbard U, it put 14 formation energies 0.1 eV per atom below their measured enthalpies, and made volumes 5% too small, on average. Its competing phases and elements may have used any of our builds. Put on one zero, their energies agreed within 0.13 meV per atom in nine of ten, but about one magnetic run in fifty ended in another state."}, "notes": ["The hull is built from a list of measured and predicted phases of these elements, in the same method. Most of those were relaxed by a learned potential and then loosely by DFT, which in a few left the potential's cell as it was.", "In our tests the cohesive energies of 22 transition metals missed by 0.4 eV per atom on average, and a compound carries its elements' errors in proportion.", "The formation energy leaves out zero-point energy, which matters with so much hydrogen.", "The cohesive energy is relative to free atoms, and not to free molecules.", "An organic compound can lie far above the hull and still keep, since its bonds change only over high barriers.", "The groups are judged by their atoms' distances, and leave out bonds to metals.", "A label such as N1 counts that element's sites, in the structure's order.", "The formation energy is relative to N₂ molecules, H₂ molecules, fcc Cu, graphite, O₂ molecules and solid Br₂.", "Our list of phases has no other structure of this formula, so none was compared.", "r²SCAN binds monovalent Cu in oxides too weakly against divalent Cu and the metal, by about 0.1 eV for each Cu atom in our test against measurement. So it makes Cu₂O unstable against CuO and Cu, though the real one is stable. r²SCAN binds monovalent Cu in halides too weakly against divalent Cu and the metal, by 0.3 to 0.5 eV for each Cu atom in our tests against measurement. So it makes the real CuCl, CuBr and CuI unstable, and halides with less Cu too stable.", "r²SCAN+rVV10 puts Cu's and Ag's filled d levels too high, so such a compound's gap is typically 0.6 to 1.1 eV too narrow, and can close."], "caution": "Some of these results are doubtful; see the notes after them.", "structure": {"cell": {"a": 8.474, "b": 9.137, "c": 10.123, "alpha": 90.68, "beta": 97.64, "gamma": 114.71}, "sites": [["N", "2i", 0.1562, 0.4238, 0.0158], ["N", "2i", 0.3008, 0.652, 0.7469], ["H", "2i", 0.0046, 0.3159, 0.1646], ["H", "2i", 0.0783, 0.7792, 1.0014], ["H", "2i", 0.0728, 0.0803, 0.8539], ["H", "2i", 0.0973, 0.1452, 0.6916], ["H", "2i", 0.1028, 0.2015, 0.0962], ["H", "2i", 0.1646, -0.0053, 0.7462], ["H", "2i", 0.1848, 0.8288, 0.3869], ["H", "2i", 0.2868, 0.0902, 0.5188], ["H", "2i", 0.3268, 0.8088, 0.1947], ["H", "2i", 0.3275, 0.4407, 0.2755], ["H", "2i", 0.3478, 0.1456, 0.0245], ["H", "2i", 0.3696, 0.3525, 0.6467], ["H", "2i", 0.4322, 0.9469, 0.8714], ["H", "2i", 0.4668, 0.6661, 0.544], ["Cu", "2i", 0.1033, 0.5335, 0.6109], ["C", "2i", 0.0391, 0.2823, 0.0724], ["C", "2i", 0.1328, 0.4609, 0.8871], ["C", "2i", 0.1591, 0.1075, 0.7777], ["C", "2i", 0.2897, 0.9355, 0.3588], ["C", "2i", 0.2946, 0.6067, 0.8679], ["C", "2i", 0.3216, 0.5326, 0.0811], ["C", "2i", 0.3394, 0.2351, 0.8296], ["C", "2i", 0.3473, 0.0825, 0.4327], ["C", "2i", 0.3694, 0.9246, 0.2496], ["C", "2i", 0.3972, 0.5301, 0.2098], ["C", "2i", 0.4108, 0.6493, 0.9945], ["C", "2i", 0.4189, 0.2357, 0.9597], ["C", "2i", 0.4329, 0.3522, 0.7471], ["C", "2i", 0.4409, 0.7912, 0.7146], ["C", "2i", 0.4838, 0.2188, 0.398], ["C", "2i", 0.4967, 0.9393, 0.7877], ["O", "2i", 0.0044, 0.391, 0.8006], ["Br", "2i", 0.0825, 0.3294, 0.4525]], "relaxed_in": "r²SCAN+rVV10", "before_relaxation": {"source": "a measured one from the Crystallography Open Database", "space_group": "P-1", "cell": {"a": 8.621, "b": 9.391, "c": 10.172, "alpha": 90.12, "beta": 97.66, "gamma": 115.57}, "sites": [["N", "2i", 0.1625, 0.4271, 0.0185], ["N", "2i", 0.3014, 0.6561, 0.7506], ["H", "2i", 0.0171, 0.3198, 0.1568], ["H", "2i", 0.0583, 0.7679, 0.9848], ["H", "2i", 0.0872, 0.0795, 0.8516], ["H", "2i", 0.1025, 0.1446, 0.7098], ["H", "2i", 0.1019, 0.2204, 0.0986], ["H", "2i", 0.1648, 0.0142, 0.7487], ["H", "2i", 0.1996, 0.8456, 0.3789], ["H", "2i", 0.2841, 0.0871, 0.4925], ["H", "2i", 0.3391, 0.8275, 0.2045], ["H", "2i", 0.3451, 0.4592, 0.2677], ["H", "2i", 0.3568, 0.1589, 0.017], ["H", "2i", 0.3732, 0.3467, 0.6626], ["H", "2i", 0.4359, 0.9472, 0.8568], ["H", "2i", 0.4849, 0.689, 0.5625], ["Cu", "2i", 0.1012, 0.536, 0.6114], ["C", "2i", 0.046, 0.2881, 0.0773], ["C", "2i", 0.1361, 0.4626, 0.8908], ["C", "2i", 0.1563, 0.1064, 0.7809], ["C", "2i", 0.2899, 0.9355, 0.3547], ["C", "2i", 0.2989, 0.6091, 0.8695], ["C", "2i", 0.3281, 0.5357, 0.0825], ["C", "2i", 0.3364, 0.2337, 0.8321], ["C", "2i", 0.3413, 0.0803, 0.4231], ["C", "2i", 0.3731, 0.9247, 0.2499], ["C", "2i", 0.404, 0.5347, 0.2108], ["C", "2i", 0.4152, 0.6506, 0.9957], ["C", "2i", 0.416, 0.2347, 0.9603], ["C", "2i", 0.427, 0.3482, 0.7485], ["C", "2i", 0.444, 0.7958, 0.7188], ["C", "2i", 0.4772, 0.2149, 0.3889], ["C", "2i", 0.4925, 0.9405, 0.7871], ["O", "2i", 0.0077, 0.3934, 0.8074], ["Br", "2i", 0.0881, 0.3374, 0.4558]]}}, "values": {"formation_energy_eV_per_atom": -0.088, "energy_above_hull_meV_per_atom": 196, "cohesive_energy_eV_per_atom": 5.06, "band_gap_eV": 0.64, "gap_is_direct": false, "least_direct_gap_eV": 0.66, "density_g_per_cm3": 1.86, "volume_Å3_per_atom": 10.05, "magnetic_order": "none", "covalent_groups_of_non_metals_per_formula_unit": {"C16H14N2O": 1}, "dimensions_of_bonding": 0, "is_polar": false, "nearest_neighbours_Å": {"H–C": 1.08, "C–O": 1.23, "N–C": 1.3, "C–C": 1.38, "N–Cu": 1.92, "Cu–Br": 2.38}, "neighbours": {"N1": "3 C (1 at 1.36, 1 at 1.40 and 1 at 1.44 Å)", "N2": "2 C at 1.30 and 1.41 Å (122° apart) and 1 Cu at 1.92 Å", "H1, H2, H3, H4, H5, H6, H7, H8, H9, H10, H11, H12, H13 and H14": "1 C at 1.08 to 1.10 Å", "Cu": "1 N at 1.92 Å, 1 O at 2.38 Å, 2 Br at 2.38 and 2.42 Å and 1 Cu at 2.55 Å [CuNOBr₂, with angles of 79 to 126°]", "C1": "3 H at 1.09 Å and 1 N at 1.44 Å", "C2": "1 O at 1.23 Å, 1 N at 1.36 Å and 1 C at 1.50 Å", "C3": "3 H (2 at 1.09 and 1 at 1.10 Å) and 1 C at 1.50 Å", "C4, C8, C9, C10, C12, C13, C15 and C16": "1 H at 1.08 to 1.09 Å and 2 C at 1.38 to 1.40 Å (C–C–C 118 to 122°)", "C5, C6 and C14": "1 N at 1.30 to 1.41 Å and 2 C at 1.38 to 1.50 Å", "C7 and C11": "3 C at 1.39 to 1.50 Å", "O": "1 C at 1.23 Å and 1 Cu at 2.38 Å (C–O–Cu 101°)", "Br": "2 Cu at 2.38 and 2.42 Å (64° apart)"}, "lowest_mixture_of_other_formulas": [{"formula": "C", "share_of_atoms": 0.421}, {"formula": "NH3·H2O", "space_group": "Pbca", "share_of_atoms": 0.2, "formation_energy_eV_per_atom": -0.675}, {"formula": "CH4", "space_group": "I-43m", "share_of_atoms": 0.179, "formation_energy_eV_per_atom": -0.258, "structure_is_from": "the Materials Project"}, {"formula": "NH4Br", "space_group": "P-43m", "share_of_atoms": 0.171, "formation_energy_eV_per_atom": -0.6, "structure_is_from": "the Materials Project"}, {"formula": "Cu", "share_of_atoms": 0.029}], "energy_above_that_mixture_meV_per_atom": 196}, "measured": ["Measured at 100 K: a = 8.621 Å, b = 9.391 Å, c = 10.172 Å, α = 90.12°, β = 97.66° and γ = 115.57° (Smirnov et al., New Journal of Chemistry, 2019; COD 7057907). The relaxed volume is 4.2% smaller. In the measured cell, the relaxed fractional coordinates put every atom but H within 0.11 Å of its measured place, and every H within 0.27 Å. A measured place of H is often rough, above all where it was found with X-rays, which hardly see H and put it too near the atom that it is bonded to."], "notes_on_the_results": {"notes": ["DFT reaches this structure both by itself and after a learned potential has taken the relaxation's first steps. No distortion of lower symmetry was looked for, except any that an order of spins or orbitals brings, so the crystal may be unstable against one.", "With a gap as narrow as this crystal's, r²SCAN+rVV10 can put the wrong valley lowest, as it does in Ge.", "Through its 1 N, 1 O and 2 Br, Cu shares an edge with 1 Cu. That count leaves out C.", "The strongest bonds, judged by their lengths, form separate Cu₂C₃₂O₂N₄H₂₈Br₂ groups, and the shortest contact between those is H–H at 2.48 Å. Between atoms other than H it is C–O at 3.21 Å.", "No moments survive from a start with parallel spins.", "The band gap is indirect, from the zone-boundary point k = (0.5, 0, 0) to the zone-boundary point k = (0, 0.5, 0). The least direct gap lies at the zone-boundary point k = (0, 0.5, 0). Here k is in the reciprocal axes of the conventional cell."]}, "run_times": {"relaxation_and_ground_state": ["The learned potential PET-MAD, first guess at the structure, which DFT may not use (70 atoms): 83 s on 4 vCPUs (AMD EPYC).", "r²SCAN+rVV10 single point, 4 runs (70 atoms): from 16 s (18 k-points, spin-polarised) to 67 s (64 k-points) on 16 vCPUs, summing to 2.4 min.", "r²SCAN+rVV10 relaxation, 5 runs (70 atoms): from 17 s (36 k-points, 2 steps) to 3.0 min (36 k-points, 15 steps) on 16 vCPUs, summing to 5.1 min.", "r²SCAN+rVV10 single point with band energies, 2 runs (70 atoms, 48 k-points): 55 s (bands at 140 k-points) and 90 s (bands at 38 k-points) on 16 vCPUs.", "Together these used 2.7 vCPU-hours."]}}